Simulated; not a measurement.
{"series": "Core levels after adsorption of CCTBA on bare oxides", "what_changes": "the oxide", "about": "These values are gathered from the members' own records, and the series may have further members that aren't given here. A pair of members is compared in the methods that have both. The methods disagree on it if two put it in opposite orders, each by more than any stated margin, and it's otherwise too close to tell if one is within that margin. Signs are counted likewise. A percentage is null where the mean size is within the margin. Agreement between methods doesn't show that they're right.", "quantities": [{"quantity": "Co 2p3/2 binding energy from the clean face's vacuum level, in eV", "methods_and_checks": ["Plane-wave PAW DFT in VASP 6.6.1, as the difference of total energies with and without a core hole, corrected on a surface for the hole's periodic images. Each functional takes the same structure, which r²SCAN+rVV10 in our DFT code relaxed, mostly from a learned potential's proposal. Each element's binding energies are tied to one measured line, so the functionals' agreement on their size shows little, and it's their changes between members that test them. The runs have a frozen core, and on our test molecules r²SCAN's 2p shifts of Al, Si, P and S were on average 6 to 7% larger than all-electron PySCF's, by up to 0.6 eV, and some metals' were off by as large a share or more. A small shift whose initial- and final-state parts nearly cancel can be off by a larger one. A member with unlike atoms of an element gives the sort that its note names. Unless the quantity names an element, that atom can be of another element from one member to the next, as the one that binds comes first. Outside metals each face has its own zero, its vacuum level, so a change of binding energy between faces includes that of their potentials, and spectra wouldn't show it as it stands. Members can differ in their site and coverage, and their own records have the known errors."], "members": [{"member": "bare α-Al₂O₃(0001)", "note": "2p3/2 of Co in CCTBA, bonded to 5 C and Co, and to Al of the surface; its own record has a doubt; its sort is unchecked against measurements. Its energy was slow to settle, probably as electrons drifted into a level that the hole pulls down, so every functional's value may include some or all of that transfer.", "HSE06": 787.08, "PBEsol": 786.77}, {"member": "bare monoclinic ZrO₂(-111)", "note": "2p3/2 of Co in CCTBA, bonded to 5 C and Co; its sort is unchecked against measurements", "r²SCAN": 785.49, "HSE06": 785.48, "PBEsol": 785.36}, {"member": "bare monoclinic HfO₂(-111)", "note": "2p3/2 of Co in CCTBA, bonded to 5 C and Co; its sort is unchecked against measurements", "r²SCAN": 785.68, "HSE06": 785.66, "PBEsol": 785.55}]}, {"quantity": "shift from free CCTBA's Co bonded to 5 C and Co, in eV", "methods_and_checks": ["Plane-wave PAW DFT in VASP 6.6.1, as the difference of total energies with and without a core hole, corrected on a surface for the hole's periodic images. Each functional takes the same structure, which r²SCAN+rVV10 in our DFT code relaxed, mostly from a learned potential's proposal. Each element's binding energies are tied to one measured line, so the functionals' agreement on their size shows little, and it's their changes between members that test them. The runs have a frozen core, and on our test molecules r²SCAN's 2p shifts of Al, Si, P and S were on average 6 to 7% larger than all-electron PySCF's, by up to 0.6 eV, and some metals' were off by as large a share or more. A small shift whose initial- and final-state parts nearly cancel can be off by a larger one. A member with unlike atoms of an element gives the sort that its note names. Unless the quantity names an element, that atom can be of another element from one member to the next, as the one that binds comes first. Outside metals each face has its own zero, its vacuum level, so a change of binding energy between faces includes that of their potentials, and spectra wouldn't show it as it stands. Members can differ in their site and coverage, and their own records have the known errors."], "members": [{"member": "bare α-Al₂O₃(0001)", "note": "2p3/2 of Co in CCTBA, bonded to 5 C and Co, and to Al of the surface; counted from free CCTBA's Co bonded to 5 C and Co; its own record has a doubt; its sort is unchecked against measurements. Its energy was slow to settle, probably as electrons drifted into a level that the hole pulls down, so every functional's value may include some or all of that transfer.", "HSE06": 0.45, "PBEsol": -0.06}, {"member": "bare monoclinic ZrO₂(-111)", "note": "2p3/2 of Co in CCTBA, bonded to 5 C and Co; counted from free CCTBA's Co bonded to 5 C and Co; its sort is unchecked against measurements", "r²SCAN": -1.38, "PBEsol": -1.5}, {"member": "bare monoclinic HfO₂(-111)", "note": "2p3/2 of Co in CCTBA, bonded to 5 C and Co; counted from free CCTBA's Co bonded to 5 C and Co; its sort is unchecked against measurements", "r²SCAN": -1.19, "HSE06": -0.99, "PBEsol": -1.31}]}, {"quantity": "O 1s binding energy from the clean face's vacuum level, in eV", "methods_and_checks": ["Plane-wave PAW DFT in VASP 6.6.1, as the difference of total energies with and without a core hole, corrected on a surface for the hole's periodic images. Each functional takes the same structure, which r²SCAN+rVV10 in our DFT code relaxed, mostly from a learned potential's proposal. Each element's binding energies are tied to one measured line, so the functionals' agreement on their size shows little, and it's their changes between members that test them. The runs have a frozen core, and on our test molecules r²SCAN's 2p shifts of Al, Si, P and S were on average 6 to 7% larger than all-electron PySCF's, by up to 0.6 eV, and some metals' were off by as large a share or more. A small shift whose initial- and final-state parts nearly cancel can be off by a larger one. A member with unlike atoms of an element gives the sort that its note names. Unless the quantity names an element, that atom can be of another element from one member to the next, as the one that binds comes first. Outside metals each face has its own zero, its vacuum level, so a change of binding energy between faces includes that of their potentials, and spectra wouldn't show it as it stands. Members can differ in their site and coverage, and their own records have the known errors."], "members": [{"member": "bare α-Al₂O₃(0001)", "note": "1s of O in CCTBA, bonded to C, and to Al of the surface; the mean of 1 at 537.75 and 2 at 539.74 in r²SCAN; its own record has a doubt; its sort is unchecked against measurements. At least one line's energy was slow to settle, probably as electrons drifted into a level that the hole pulls down, so every functional's value may include some or all of that transfer.", "HSE06": 539.02, "PBEsol": 539.07}, {"member": "bare monoclinic ZrO₂(-111)", "note": "1s of O in CCTBA, bonded to C, and to Zr of the surface; the mean of 1 at 536.22 and 2 at 538.30 in r²SCAN; its sort is unchecked against measurements", "r²SCAN": 537.61, "HSE06": 537.54, "PBEsol": 537.64}, {"member": "bare monoclinic HfO₂(-111)", "note": "1s of O in CCTBA, bonded to C, and to Hf of the surface; the mean of 1 at 536.47 and 2 at 538.51 in r²SCAN; its sort is unchecked against measurements", "r²SCAN": 537.83, "HSE06": 537.75, "PBEsol": 537.86}]}, {"quantity": "shift from free CCTBA's O bonded to C, in eV", "methods_and_checks": ["Plane-wave PAW DFT in VASP 6.6.1, as the difference of total energies with and without a core hole, corrected on a surface for the hole's periodic images. Each functional takes the same structure, which r²SCAN+rVV10 in our DFT code relaxed, mostly from a learned potential's proposal. Each element's binding energies are tied to one measured line, so the functionals' agreement on their size shows little, and it's their changes between members that test them. The runs have a frozen core, and on our test molecules r²SCAN's 2p shifts of Al, Si, P and S were on average 6 to 7% larger than all-electron PySCF's, by up to 0.6 eV, and some metals' were off by as large a share or more. A small shift whose initial- and final-state parts nearly cancel can be off by a larger one. A member with unlike atoms of an element gives the sort that its note names. Unless the quantity names an element, that atom can be of another element from one member to the next, as the one that binds comes first. Outside metals each face has its own zero, its vacuum level, so a change of binding energy between faces includes that of their potentials, and spectra wouldn't show it as it stands. Members can differ in their site and coverage, and their own records have the known errors."], "members": [{"member": "bare α-Al₂O₃(0001)", "note": "1s of O in CCTBA, bonded to C, and to Al of the surface; the mean of 1 at -1.77 and 2 at 0.22 in r²SCAN; counted from free CCTBA's O bonded to C; its own record has a doubt; its sort is unchecked against measurements. At least one line's energy was slow to settle, probably as electrons drifted into a level that the hole pulls down, so every functional's value may include some or all of that transfer.", "HSE06": -0.49, "PBEsol": -0.47}, {"member": "bare monoclinic ZrO₂(-111)", "note": "1s of O in CCTBA, bonded to C, and to Zr of the surface; the mean of 1 at -3.30 and 2 at -1.22 in r²SCAN; counted from free CCTBA's O bonded to C; its sort is unchecked against measurements", "r²SCAN": -1.91, "HSE06": -1.97, "PBEsol": -1.9}, {"member": "bare monoclinic HfO₂(-111)", "note": "1s of O in CCTBA, bonded to C, and to Hf of the surface; the mean of 1 at -3.05 and 2 at -1.01 in r²SCAN; counted from free CCTBA's O bonded to C; its sort is unchecked against measurements", "r²SCAN": -1.69, "HSE06": -1.76, "PBEsol": -1.68}]}, {"quantity": "C 1s binding energy from the clean face's vacuum level, in eV", "methods_and_checks": ["Plane-wave PAW DFT in VASP 6.6.1, as the difference of total energies with and without a core hole, corrected on a surface for the hole's periodic images. Each functional takes the same structure, which r²SCAN+rVV10 in our DFT code relaxed, mostly from a learned potential's proposal. Each element's binding energies are tied to one measured line, so the functionals' agreement on their size shows little, and it's their changes between members that test them. The runs have a frozen core, and on our test molecules r²SCAN's 2p shifts of Al, Si, P and S were on average 6 to 7% larger than all-electron PySCF's, by up to 0.6 eV, and some metals' were off by as large a share or more. A small shift whose initial- and final-state parts nearly cancel can be off by a larger one. A member with unlike atoms of an element gives the sort that its note names. Unless the quantity names an element, that atom can be of another element from one member to the next, as the one that binds comes first. Outside metals each face has its own zero, its vacuum level, so a change of binding energy between faces includes that of their potentials, and spectra wouldn't show it as it stands. Members can differ in their site and coverage, and their own records have the known errors."], "members": [{"member": "bare α-Al₂O₃(0001)", "note": "1s of C in CCTBA, bonded to O and Co, and to O of the surface; its own record has a doubt; its sort is unchecked against measurements. Its energy was slow to settle, probably as electrons drifted into a level that the hole pulls down, so every functional's value may include some or all of that transfer.", "HSE06": 293.6, "PBEsol": 293.23}, {"member": "bare monoclinic ZrO₂(-111)", "note": "1s of C in CCTBA, bonded to O and Co, and to O of the surface; its own record has a doubt; its sort is unchecked against measurements. Its energy was slow to settle, probably as electrons drifted into a level that the hole pulls down, so every functional's value may include some or all of that transfer.", "HSE06": 292.35, "PBEsol": 292.04}, {"member": "bare monoclinic HfO₂(-111)", "note": "1s of C in CCTBA, bonded to O and Co, and to O of the surface; its own record has a doubt; its sort is unchecked against measurements. Its energy was slow to settle, probably as electrons drifted into a level that the hole pulls down, so every functional's value may include some or all of that transfer.", "HSE06": 292.57, "PBEsol": 292.26}]}, {"quantity": "shift from free CCTBA's C bonded to O and Co, in eV", "methods_and_checks": ["Plane-wave PAW DFT in VASP 6.6.1, as the difference of total energies with and without a core hole, corrected on a surface for the hole's periodic images. Each functional takes the same structure, which r²SCAN+rVV10 in our DFT code relaxed, mostly from a learned potential's proposal. Each element's binding energies are tied to one measured line, so the functionals' agreement on their size shows little, and it's their changes between members that test them. The runs have a frozen core, and on our test molecules r²SCAN's 2p shifts of Al, Si, P and S were on average 6 to 7% larger than all-electron PySCF's, by up to 0.6 eV, and some metals' were off by as large a share or more. A small shift whose initial- and final-state parts nearly cancel can be off by a larger one. A member with unlike atoms of an element gives the sort that its note names. Unless the quantity names an element, that atom can be of another element from one member to the next, as the one that binds comes first. Outside metals each face has its own zero, its vacuum level, so a change of binding energy between faces includes that of their potentials, and spectra wouldn't show it as it stands. Members can differ in their site and coverage, and their own records have the known errors."], "members": [{"member": "bare α-Al₂O₃(0001)", "note": "1s of C in CCTBA, bonded to O and Co, and to O of the surface; counted from free CCTBA's C bonded to O and Co (the mean of 6 such atoms, at 293.23 eV in r²SCAN, which lie from 293.15 to 293.38); its own record has a doubt; its sort is unchecked against measurements. Its energy was slow to settle, probably as electrons drifted into a level that the hole pulls down, so every functional's value may include some or all of that transfer.", "HSE06": 0.01, "PBEsol": -0.02}, {"member": "bare monoclinic ZrO₂(-111)", "note": "1s of C in CCTBA, bonded to O and Co, and to O of the surface; counted from free CCTBA's C bonded to O and Co (the mean of 6 such atoms, at 293.23 eV in r²SCAN, which lie from 293.15 to 293.38); its own record has a doubt; its sort is unchecked against measurements. Its energy was slow to settle, probably as electrons drifted into a level that the hole pulls down, so every functional's value may include some or all of that transfer.", "HSE06": -1.23, "PBEsol": -1.2}, {"member": "bare monoclinic HfO₂(-111)", "note": "1s of C in CCTBA, bonded to O and Co, and to O of the surface; counted from free CCTBA's C bonded to O and Co (the mean of 6 such atoms, at 293.23 eV in r²SCAN, which lie from 293.15 to 293.38); its own record has a doubt; its sort is unchecked against measurements. Its energy was slow to settle, probably as electrons drifted into a level that the hole pulls down, so every functional's value may include some or all of that transfer.", "HSE06": -1.02, "PBEsol": -0.98}]}, {"quantity": "shift from free CCTBA's C bonded to H, C and 2 Co, in eV", "methods_and_checks": ["Plane-wave PAW DFT in VASP 6.6.1, as the difference of total energies with and without a core hole, corrected on a surface for the hole's periodic images. Each functional takes the same structure, which r²SCAN+rVV10 in our DFT code relaxed, mostly from a learned potential's proposal. Each element's binding energies are tied to one measured line, so the functionals' agreement on their size shows little, and it's their changes between members that test them. The runs have a frozen core, and on our test molecules r²SCAN's 2p shifts of Al, Si, P and S were on average 6 to 7% larger than all-electron PySCF's, by up to 0.6 eV, and some metals' were off by as large a share or more. A small shift whose initial- and final-state parts nearly cancel can be off by a larger one. A member with unlike atoms of an element gives the sort that its note names. Unless the quantity names an element, that atom can be of another element from one member to the next, as the one that binds comes first. Outside metals each face has its own zero, its vacuum level, so a change of binding energy between faces includes that of their potentials, and spectra wouldn't show it as it stands. Members can differ in their site and coverage, and their own records have the known errors."], "members": [{"member": "bare α-Al₂O₃(0001)", "note": "1s of C in CCTBA, bonded to H, C and 2 Co, and to Al of the surface; counted from free CCTBA's C bonded to H, C and 2 Co; its sort is unchecked against measurements", "r²SCAN": 0.07, "HSE06": 0.17, "PBEsol": 0.01}, {"member": "bare monoclinic ZrO₂(-111)", "note": "1s of C in CCTBA, bonded to H, C and 2 Co; counted from free CCTBA's C bonded to H, C and 2 Co; its sort is unchecked against measurements", "r²SCAN": -1.49, "HSE06": -1.42, "PBEsol": -1.54}, {"member": "bare monoclinic HfO₂(-111)", "note": "1s of C in CCTBA, bonded to H, C and 2 Co; counted from free CCTBA's C bonded to H, C and 2 Co; its sort is unchecked against measurements", "r²SCAN": -1.3, "HSE06": -1.23, "PBEsol": -1.35}], "agreement": {"margin": 0.1, "all methods": {"on_each_member's_sign": {"agree": 2, "disagree": 0, "too_close_to_tell": 1}, "on_each_pair's_order": {"agree": 3, "disagree": 0}}, "HSE06 against r²SCAN": {"on_each_member's_sign": {"agree": 2, "disagree": 0, "too_close_to_tell": 1}, "on_each_pair's_order": {"agree": 3, "disagree": 0}, "mean_difference": 0.08, "mean_absolute_difference_as_percent_of_the_mean_size": 8.4, "mean_absolute_difference_in_changes_between_members_as_percent_of_their_mean_size": 1.9}, "PBEsol against r²SCAN": {"on_each_member's_sign": {"agree": 2, "disagree": 0, "too_close_to_tell": 1}, "on_each_pair's_order": {"agree": 3, "disagree": 0}, "mean_difference": -0.0533, "mean_absolute_difference_as_percent_of_the_mean_size": 5.6, "mean_absolute_difference_in_changes_between_members_as_percent_of_their_mean_size": 0.6}}}, {"quantity": "shift from free CCTBA's C bonded to 2 C and 2 Co, in eV", "methods_and_checks": ["Plane-wave PAW DFT in VASP 6.6.1, as the difference of total energies with and without a core hole, corrected on a surface for the hole's periodic images. Each functional takes the same structure, which r²SCAN+rVV10 in our DFT code relaxed, mostly from a learned potential's proposal. Each element's binding energies are tied to one measured line, so the functionals' agreement on their size shows little, and it's their changes between members that test them. The runs have a frozen core, and on our test molecules r²SCAN's 2p shifts of Al, Si, P and S were on average 6 to 7% larger than all-electron PySCF's, by up to 0.6 eV, and some metals' were off by as large a share or more. A small shift whose initial- and final-state parts nearly cancel can be off by a larger one. A member with unlike atoms of an element gives the sort that its note names. Unless the quantity names an element, that atom can be of another element from one member to the next, as the one that binds comes first. Outside metals each face has its own zero, its vacuum level, so a change of binding energy between faces includes that of their potentials, and spectra wouldn't show it as it stands. Members can differ in their site and coverage, and their own records have the known errors."], "members": [{"member": "bare α-Al₂O₃(0001)", "note": "1s of C in CCTBA, bonded to 2 C and 2 Co; counted from free CCTBA's C bonded to 2 C and 2 Co; its sort is unchecked against measurements", "r²SCAN": -0.17, "HSE06": -0.06, "PBEsol": -0.23}, {"member": "bare monoclinic ZrO₂(-111)", "note": "1s of C in CCTBA, bonded to 2 C and 2 Co; counted from free CCTBA's C bonded to 2 C and 2 Co; its sort is unchecked against measurements", "r²SCAN": -1.34, "HSE06": -1.28, "PBEsol": -1.38}, {"member": "bare monoclinic HfO₂(-111)", "note": "1s of C in CCTBA, bonded to 2 C and 2 Co; counted from free CCTBA's C bonded to 2 C and 2 Co; its sort is unchecked against measurements", "r²SCAN": -1.17, "HSE06": -1.12, "PBEsol": -1.22}], "agreement": {"margin": 0.1, "all methods": {"on_each_member's_sign": {"agree": 2, "disagree": 0, "too_close_to_tell": 1}, "on_each_pair's_order": {"agree": 3, "disagree": 0}}, "HSE06 against r²SCAN": {"on_each_member's_sign": {"agree": 2, "disagree": 0, "too_close_to_tell": 1}, "on_each_pair's_order": {"agree": 3, "disagree": 0}, "mean_difference": 0.0733, "mean_absolute_difference_as_percent_of_the_mean_size": 8.2, "mean_absolute_difference_in_changes_between_members_as_percent_of_their_mean_size": 5.1}, "PBEsol against r²SCAN": {"on_each_member's_sign": {"agree": 3, "disagree": 0}, "on_each_pair's_order": {"agree": 3, "disagree": 0}, "mean_absolute_difference_as_percent_of_the_mean_size": 5.6, "mean_absolute_difference_in_changes_between_members_as_percent_of_their_mean_size": 1.7}}}, {"quantity": "shift from the substrate's own line, of a surface atom that the species has changed, in eV", "methods_and_checks": ["Plane-wave PAW DFT in VASP 6.6.1, as the difference of total energies with and without a core hole, corrected on a surface for the hole's periodic images. Each functional takes the same structure, which r²SCAN+rVV10 in our DFT code relaxed, mostly from a learned potential's proposal. Each element's binding energies are tied to one measured line, so the functionals' agreement on their size shows little, and it's their changes between members that test them. The runs have a frozen core, and on our test molecules r²SCAN's 2p shifts of Al, Si, P and S were on average 6 to 7% larger than all-electron PySCF's, by up to 0.6 eV, and some metals' were off by as large a share or more. A small shift whose initial- and final-state parts nearly cancel can be off by a larger one. A member with unlike atoms of an element gives the sort that its note names. Unless the quantity names an element, that atom can be of another element from one member to the next, as the one that binds comes first. Outside metals each face has its own zero, its vacuum level, so a change of binding energy between faces includes that of their potentials, and spectra wouldn't show it as it stands. Members can differ in their site and coverage, and their own records have the known errors."], "members": [{"member": "bare α-Al₂O₃(0001)", "note": "2p3/2 of surface Al bonded to 3 O, and to O of the species; its sort is unchecked against measurements", "r²SCAN": 0.19, "HSE06": 0.26, "PBEsol": 0.27}, {"member": "bare monoclinic ZrO₂(-111)", "note": "3d5/2 of surface Zr bonded to 6 O, and to O of the species; its own record has a doubt; its sort is unchecked against measurements. Its energy was slow to settle, probably as electrons drifted into a level that the hole pulls down, so every functional's value may include some or all of that transfer.", "HSE06": 0.08}, {"member": "bare monoclinic HfO₂(-111)", "note": "4f7/2 of surface Hf bonded to 6 O, and to O of the species; its own record has a doubt; its sort is unchecked against measurements. Its energy was slow to settle, probably as electrons drifted into a level that the hole pulls down, so every functional's value may include some or all of that transfer.", "HSE06": 0.13, "PBEsol": 0.1}]}, {"quantity": "shift from free CCTBA's C bonded to 3 H and C, in eV", "methods_and_checks": ["Plane-wave PAW DFT in VASP 6.6.1, as the difference of total energies with and without a core hole, corrected on a surface for the hole's periodic images. Each functional takes the same structure, which r²SCAN+rVV10 in our DFT code relaxed, mostly from a learned potential's proposal. Each element's binding energies are tied to one measured line, so the functionals' agreement on their size shows little, and it's their changes between members that test them. The runs have a frozen core, and on our test molecules r²SCAN's 2p shifts of Al, Si, P and S were on average 6 to 7% larger than all-electron PySCF's, by up to 0.6 eV, and some metals' were off by as large a share or more. A small shift whose initial- and final-state parts nearly cancel can be off by a larger one. A member with unlike atoms of an element gives the sort that its note names. Unless the quantity names an element, that atom can be of another element from one member to the next, as the one that binds comes first. Outside metals each face has its own zero, its vacuum level, so a change of binding energy between faces includes that of their potentials, and spectra wouldn't show it as it stands. Members can differ in their site and coverage, and their own records have the known errors."], "members": [{"member": "bare monoclinic ZrO₂(-111)", "note": "1s of C in CCTBA, bonded to 3 H and C; counted from free CCTBA's C bonded to 3 H and C; its sort is unchecked against measurements", "r²SCAN": -1.12, "HSE06": -1.09, "PBEsol": -1.15}, {"member": "bare monoclinic HfO₂(-111)", "note": "1s of C in CCTBA, bonded to 3 H and C; counted from free CCTBA's C bonded to 3 H and C; its sort is unchecked against measurements", "r²SCAN": -0.98, "HSE06": -0.96, "PBEsol": -1.02}], "agreement": {"margin": 0.1, "all methods": {"on_each_member's_sign": {"agree": 2, "disagree": 0}, "on_each_pair's_order": {"agree": 1, "disagree": 0}}, "HSE06 against r²SCAN": {"on_each_member's_sign": {"agree": 2, "disagree": 0}, "on_each_pair's_order": {"agree": 1, "disagree": 0}, "mean_difference": 0.025, "mean_absolute_difference_as_percent_of_the_mean_size": 2.4, "mean_absolute_difference_in_changes_between_members_as_percent_of_their_mean_size": 7.1}, "PBEsol against r²SCAN": {"on_each_member's_sign": {"agree": 2, "disagree": 0}, "on_each_pair's_order": {"agree": 1, "disagree": 0}, "mean_difference": -0.035, "mean_absolute_difference_as_percent_of_the_mean_size": 3.3, "mean_absolute_difference_in_changes_between_members_as_percent_of_their_mean_size": 7.1}}}]}